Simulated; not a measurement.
{"formula": "ZrSiS", "space_group": "P4/nmm", "property": "the optical frequencies, with the atoms that move in each", "method": {"name": "lattice dynamics at Γ, starting from the crystal as relaxed in vdW-DF3-opt2", "program": "VASP 6.6.1", "run_in": "vdW-DF3-opt2", "as_run": ["VASP calculated the vibrations at Γ from displacements in vdW-DF3-opt2, for the relaxed crystal."], "in_general": "The harmonic frequencies at the zone centre of the primitive cell are calculated in the ground state's own method and magnetic order, for a metal or an insulator. They leave out the longitudinal shift, anharmonicity and the rest of the zone, so they can't show that a crystal is stable. Against 15 or more crystals' measurements, r²SCAN's and HSE06's highest frequency was typically 2 or 3% off, more if soft. Our DFT code gives the force constants, or VASP the forces on displaced atoms, from which our own scripts take them. The scripts impose the crystal's symmetry and the acoustic sum rule, and find the modes."}, "notes": ["VASP calculated the vibrations at Γ from displacements in vdW-DF3-opt2, for the relaxed crystal."], "structure": {"origin_choice": 2, "cell": {"a": 3.546, "c": 8.062}, "sites": [["Zr", "2c", 0.25, 0.25, 0.2705], ["Si", "2a", 0.75, 0.25, 0], ["S", "2c", 0.25, 0.25, 0.6209]], "relaxed_in": "vdW-DF3-opt2", "starting_structure": "a measured one from the Crystallography Open Database"}, "values": {"lowest_optical_vibration_at_Γ_in_cm⁻¹": 131, "highest_vibration_at_Γ_without_the_longitudinal_shift_in_cm⁻¹": 344}, "notes_on_the_results": {"notes": ["Optical vibrations at Γ in cm⁻¹, each with the element that has the largest share of its kinetic energy: 131 (×2, 84% Zr), 194 (×2, 78% Si), 205 (85% Zr), 275 (79% S), 284 (×2, 63% S), 297 (85% S), 300 (100% Si), 315 (×2, 67% S), 343 (74% Si), 344 (×2, 74% Si).", "Each element's frequency in cm⁻¹, if one of its atoms moved in every primitive cell, all in step, with the other atoms held, as a root mean square over sites and directions: Zr 188, Si 281 and S 269. That leaves out the forces between an atom and its own copies, the nearest 3.5 Å away, so an atom that moved alone could be far faster. The root mean square of all the frequencies at Γ, with the three acoustic ones as zero, is 249 cm⁻¹."]}, "run_times": {"this_calculation": ["VASP, vdW-DF3-opt2 forces in one displaced cell for Γ phonons, 12 runs (6 atoms, 864 k-points): 80 s to 4.3 min each on 16 vCPUs, summing to 33 min."]}}